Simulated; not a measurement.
{"step": "Co(acac)3* → Co(acac)2* + acac*", "covered_by": "Si*, 24 in the cell, or 16.1 a nm²", "abbreviations": {"acac": "acetylacetonate, C5H7O2"}, "face": "CoSi₂(111)", "about": "Part of a network of reactions for the thermal atomic layer deposition of CoSi2 on itself. The slab was cut from the crystal at rev-vdW-DF2's lattice (a = 5.349 Å), and is 10.7 Å thick, with its lowest 50% of atoms held and Si outermost. In rev-vdW-DF2 it had the lowest surface energy of 18 endings of 9 low-index faces that aren't polar, each in its smallest cell, at chemical potentials midway between those of the film's equilibria with its two neighbouring solids. In rev-vdW-DF2's tests of this slab with Cl, CO and an adatom, a finer k-mesh than the energies' moved an energy of adsorption by up to 0.02 eV (1.6%), a wider cell (where the site was the same) by 0.01 eV (1.2%), and more held layers by 0.09 eV (7.5%), where the percentages are of those energies' mean size.", "method": "Plane-wave PAW DFT in our DFT code. rev-vdW-DF2 made the structures and vibrations, from starts that learned potentials proposed, and r²SCAN+rVV10, optB88-vdW and RPBE are single points on those structures. optB88-vdW is close kin to rev-vdW-DF2, so their agreement shows little. RPBE has no dispersion, so it binds large fragments too weakly, to the slab and to each other. A star marks what is adsorbed. Energies are electronic, with no zero-point energy unless they say so. PET-MAD ran with D3 dispersion. The slab is Co48Si96, with its lowest 72 atoms held, in a cell of 1.49 nm² by 35 Å, with a dipole correction. Its k-mesh is 2×2 shifted for structures and 3×3 shifted for energies, which are extrapolated from a Gaussian smearing of 0.2 eV. Each energy had a search for lower electronic states. rev-vdW-DF2's also tested for a magnet, and the other methods have spin only where it found one. In a bond or a structure the slab's atoms are marked (s) and the layer's (l), and z is from the slab's highest atom under the layer alone. Atoms count as bonded within 1.22 times the sum of their covalent radii plus 0.1 Å, and hollows of different stacking aren't told apart. Wavenumbers are with the slab held still, so by the reduced mass the stretch of a bond to one of its atoms is too low, by up to about half where that atom is much the lighter. The layer is held still too, so the stretch of a heavy atom's bond to one of its light atoms can be several times too low. The layer serves as the surface. Its atoms stay near their places in the lowest arrangement found in which all touch the slab, and none of the slab's moves by over about 1.8 Å. Each energy is taken against that layer alone. Whatever the equation names is added to the whole layer. Whether such a layer would form, or last at a process's temperature, isn't tested here. Each reactant and product is at its lowest found, in a cell of its own with the whole layer. But Co(acac)3* was sought by landing the free molecule, so a lower form may lie behind a barrier. A path may pass through such a form, and the values still count from the given one.", "the_layer_alone_in_rev-vdW-DF2": {"copies_by_their_bonds": {"Si to 1 Si": 12, "Si to 1 Co and 3 Si": 12}, "contacts_of_bonding_length_between_copies": {"Si–Si": 36}}, "search": "The learned potential PET-MAD began 64 scans, and refined the lowest. Another search began from a low pose of Co(acac)3* that DFT had relaxed. DFT tried only the lowest few paths, and a lower one may exist. Moves between sites are taken to be faster than the step.", "known_errors": ["Against 15 barriers of small molecules on Ru, Rh, Ir and NiAl, derived from measurements (three are those of functionals that match molecular beams, one of them RPBE), the mean absolute error was 0.41 eV (46% of the mean size) in rev-vdW-DF2, 0.50 (55%) in r²SCAN+rVV10, 0.35 (39%) in optB88-vdW and 0.16 (18%) in RPBE. On average rev-vdW-DF2 put the 7 from the gas 0.56 eV (77%) too low, the 5 splittings on the surface 0.29 eV (31%) too low and the 3 recombinations 0.28 eV (22%) too high. In rev-vdW-DF2, 29 differences between them of over 0.2 eV (0.87 on average) were 58% off, and 86% had the right sign. So rev-vdW-DF2 missed our pass mark (0.2 eV and 25%, with differences under 50% off and 85% right in sign). RPBE met it. Trends between faces are barely tested. No measured case had a halogen, a precursor or a large ligand, or was on Mo or a silicide.", "In all 26 whole reactions that were checked against tabulated enthalpies (of metal halides, carbonyls and RuO₄), all four methods put the way from the gaseous precursor to the film too far uphill, by a mean 1.6 to 1.9 eV a molecule (47% to 57% of the mean size). Their spread doesn't show this error, and how it's shared among the steps is unknown.", "That check is of clean faces. Among spectators only two values were checked, water's binding among O on Ru and CO's barrier to burning among O on Rh (with 0.44 of a layer, against the measured 0.5), and the mean absolute error was 0.18 eV (20% of the mean size) in rev-vdW-DF2, 0.33 (37%) in r²SCAN+rVV10, 0.18 (21%) in optB88-vdW and 0.27 (30%) in RPBE. These are too few for a pass.", "A lower arrangement may exist. A fragment that is no step's reactant has seldom had such a start.", "Of 161 random states and tops on covered faces, a search twice as long from another seed found one lower by over 0.1 eV for 29 (18%), by 1.12 eV at most, and only a higher one for 25. It found one for 1 of the 2 that had none.", "In 14 random cases with no spin in the narrower cells, VASP's r²SCAN+rVV10 gave the saddles' heights over their two ends within 0.008 eV of this program's on average (1.0% of their mean size), and 0.04 eV at worst."], "outcome": "The top is a saddle that was converged on DFT's forces, with a negative curvature along its mode. DFT relaxations from its two sides gave the structures before and after it. Those could stop at 0.05 eV/Å, so either may be a shelf and no true minimum.", "top_above_the_reactants_eV": {"covered": {"rev-vdW-DF2": 0.85, "r²SCAN+rVV10": 1.03, "optB88-vdW": 0.82, "RPBE": 0.52, "range": "0.51 eV, 63% of their mean size (0.21 eV without RPBE)"}, "clean": {"rev-vdW-DF2": 0.71, "r²SCAN+rVV10": 1.0, "optB88-vdW": 0.58, "RPBE": 0.05}}, "top_above_the_free_molecule_eV": {"covered": {"rev-vdW-DF2": -0.83, "r²SCAN+rVV10": -1.25, "optB88-vdW": -1.13, "RPBE": 1.72, "range": "2.97 eV, 241% of their mean size (0.42 eV without RPBE)", "signs": "differ, but only by RPBE's"}, "clean": {"rev-vdW-DF2": -0.22, "r²SCAN+rVV10": -0.28, "optB88-vdW": -0.5, "RPBE": 1.59}}, "rise_of_the_top_from_the_clean_face_eV": {"rev-vdW-DF2": -0.61, "r²SCAN+rVV10": -0.97, "optB88-vdW": -0.63, "RPBE": 0.13, "range": "1.10 eV, 188% of their mean size (0.36 eV without RPBE)", "signs": "differ, but only by RPBE's"}, "rates": {"about": "By transition-state theory, at kT/h over the highest in free energy of the top and the two sides, with no tunnelling, diffusion or count of equivalent paths. Where two fragments meet, a constant is per site, and is to be multiplied by both coverages. The adsorbate's atoms vibrate harmonically on a rigid slab, with imaginary modes and those under 50 cm⁻¹ raised to that, which understates the entropy of what is loosely bound. They leave out the layer's own vibrations and the entropy of its arrangements. The products apart have no energy here, so no rise to them is counted.", "°C": [200, 300, 400], "forward": {"rev-vdW-DF2_zero_point_change_to_the_top_eV": -0.04, "rev-vdW-DF2_prefactor_over_the_top_at_300_°C_per_s": "2.6e+14", "log10_rate_constant_per_s": {"rev-vdW-DF2": [5.7, 7.3, 8.4], "r²SCAN+rVV10": [3.7, 5.7, 7.0], "optB88-vdW": [6.0, 7.5, 8.6], "RPBE": [9.2, 10.2, 10.9], "range": [5.5, 4.5, 3.9], "range_without_RPBE": [2.3, 1.8, 1.6]}}, "from_the_gas": {"about": "Of an ideal gas that is trapped at every collision, and then either leaves or takes this step, on 15 sites a nm².", "collisions_per_site_and_s_at_10_Pa": [4300.0, 3900.0, 3600.0], "log10_chance_per_collision": {"rev-vdW-DF2": [0.0, -0.4, -1.3], "r²SCAN+rVV10": [0.0, 0.0, 0.0], "optB88-vdW": [0.0, 0.0, 0.0], "RPBE": [-25.8, -22.6, -20.3], "range": [25.8, 22.6, 20.3], "range_without_RPBE": [0.0, 0.4, 1.3]}}}, "in_rev-vdW-DF2": {"apart": {"Co(acac)3*": "C to 1 Si (×3); O to 1 Si (×3)", "Co(acac)2*": "Co to 1 Si; O to 1 Si (×2)"}, "along_the_path": {"before": {"eV_against_the_top_on_the_structures_mesh": -0.16, "parting_Co1–O7_Å": 2.11, "bonded": "O to 1 Si (×2); C to 1 Si (×2)"}, "top": {"eV_against_the_top_on_the_structures_mesh": 0.0, "parting_Co1–O7_Å": 2.85, "bonded": "O to 1 Si (×2); C to 1 Si (×2)"}, "after": {"eV_against_the_top_on_the_structures_mesh": -0.53, "parting_Co1–O7_Å": 3.72, "bonded": "Co to 1 Si; O to 1 Si (×3); C to 1 Si (×2)"}}, "at_the_top": {"bonds_to_the_slab_Å": {"O15–Si(l)": [1.7], "C20–Si(l)": [2.06], "O21–Si(l)": [1.75], "C22–Si(l)": [2.03]}, "own_bonds_Å": {"C2–C6": 1.51, "C6–O7": 1.26, "C6–C8": 1.44, "C8–C10": 1.37, "C10–C11": 1.49, "C10–O15": 1.34, "C16–C20": 1.53, "Co1–O21": 1.94, "C20–O21": 1.48, "C20–C22": 1.54, "C22–C24": 1.48, "C24–C25": 1.5, "Co1–O29": 1.88, "C24–O29": 1.26, "C30–C34": 1.5, "Co1–O35": 1.83, "C34–O35": 1.29, "C34–C36": 1.4, "C36–C38": 1.4, "C38–C39": 1.51, "Co1–O43": 1.83, "C38–O43": 1.29}, "bader_charge_e": -2.37, "bader_charges_e": {"Co1": 1.1, "C2": -0.01, "C6": 0.86, "O7": -1.15, "C8": -0.02, "C10": 0.6, "C11": 0.02, "O15": -1.37, "C16": 0.01, "C20": -0.06, "O21": -1.26, "C22": -0.51, "C24": 0.82, "C25": -0.01, "O29": -1.1, "C30": 0.01, "C34": 0.72, "O35": -1.09, "C36": -0.06, "C38": 0.72, "C39": 0.02, "O43": -1.08}, "work_function_eV": {"the_layer_alone": 5.13, "with_it": 3.64}, "moment_of_the_cell_μB": 0.66, "wavenumbers_cm-1": "38i 29 47 55 66 69 71 75 79 90 104 104 109 113 122 131 136 146 166 167 175 188 192 205 212 213 244 257 263 282 287 299 310 335 360 364 374 431 433 451 472 483 502 527 536 556 604 612 637 640 649 666 678 696 750 768 786 838 905 910 928 934 938 952 978 990 998 998 1003 1006 1011 1012 1013 1016 1038 1071 1095 1157 1161 1172 1215 1273 1294 1330 1338 1339 1343 1346 1348 1353 1381 1397 1401 1406 1411 1414 1418 1419 1421 1424 1428 1431 1437 1485 1504 1511 1532 1587 2890 2890 2895 2897 2902 2906 2950 2975 2981 2981 2982 2984 3003 3006 3035 3036 3038 3042 3047 3096 3106", "structure_Å": "Co1 0.00 0.00 5.66; C2 -3.89 -2.01 5.98; H3 -3.04 -2.66 6.22; H4 -4.54 -1.88 6.86; H5 -4.48 -2.53 5.19; C6 -3.40 -0.71 5.40; O7 -2.50 -0.75 4.52; C8 -3.99 0.52 5.86; H9 -4.65 0.45 6.73; C10 -3.77 1.77 5.36; C11 -4.33 3.00 5.98; H12 -5.00 3.51 5.27; H13 -4.87 2.78 6.91; H14 -3.51 3.71 6.20; O15 -3.03 2.01 4.26; C16 2.81 1.32 5.40; H17 2.20 1.29 6.32; H18 3.55 2.13 5.50; H19 3.36 0.36 5.32; C20 1.95 1.55 4.16; O21 1.03 0.40 4.06; C22 1.12 2.84 4.28; H23 1.79 3.70 4.45; C24 0.04 2.85 5.29; C25 -0.56 4.17 5.66; H26 0.15 5.00 5.53; H27 -1.43 4.38 5.01; H28 -0.92 4.14 6.70; O29 -0.46 1.82 5.81; C30 1.28 -3.90 6.16; H31 0.80 -4.45 5.33; H32 1.31 -4.54 7.04; H33 2.30 -3.66 5.83; C34 0.51 -2.63 6.42; O35 0.67 -1.70 5.54; C36 -0.30 -2.51 7.55; H37 -0.38 -3.36 8.22; C38 -0.99 -1.33 7.89; C39 -1.84 -1.27 9.13; H40 -1.44 -0.50 9.81; H41 -1.88 -2.23 9.66; H42 -2.86 -0.96 8.86; O43 -0.94 -0.24 7.21; Si(l) -3.10 1.64 2.61; Si(l) 3.21 1.60 2.53; Si(l) 0.35 -0.19 2.55; Si(l) 0.31 3.42 2.52"}}, "notes": ["Co(acac)3* is bound differently on the clean face (C to 1 Si; C to 1 Co; O to 1 Si), so the two faces' values are of unlike states.", "Co(acac)3* is taken as it lands from the gas, with no full bond from its Co to the slab. A form with one may be much lower, and may be the one in which it lands on another face.", "On the clean face, the reactants are still whole on both sides of the saddle, so it only changes how they're bound. ", "The two faces' tops are bound in unlike ways, so their difference includes a change of path.", "In RPBE the reactant lies above the free molecule at this structure, so barriers and rates from that state mean little there."], "run_times": ["a search for a fragment's layers with the learned potential PET-MAD (179 atoms): 16,302 s on 16 vCPUs (Intel Xeon).", "anneals by molecular dynamics, and relaxations with a learned potential, and not DFT (168 atoms): 153 s on one shared H100.", "relaxations with a learned potential, and not DFT (168 atoms): 1 s on one shared H100.", "rev-vdW-DF2 relaxation of a slab in our DFT code, 2 runs (168 atoms): 102 to 139 s each on 16 vCPUs (AMD EPYC).", "rev-vdW-DF2 single point on a slab in our DFT code, with a search for lower electronic states, 2 runs (168 atoms): 65 to 819 s each on 16 vCPUs (AMD EPYC).", "a search for a fragment's poses with the learned potential PET-MAD (211 atoms): 2,442 s on 16 vCPUs (AMD EPYC).", "a search for a step's saddles with the learned potential PET-MAD, 3 runs (211 atoms): 7,975 to 12,854 s each on 16 vCPUs (AMD EPYC, Intel Xeon).", "rev-vdW-DF2 search for a saddle and its ends in our DFT code, with the learned potential PET-MAD choosing the steps, 3 runs (211 atoms): 2,811 to 12,339 s each on 16 vCPUs (AMD EPYC, Intel Xeon).", "a run of our DFT code that needed more memory (168 atoms): 401 s on 16 vCPUs (AMD EPYC).", "rev-vdW-DF2 single point on a slab in our DFT code, with a search for lower electronic states, 2 runs (168 to 211 atoms): 409 to 1,142 s each on 32 vCPUs (AMD EPYC, Intel Xeon).", "r²SCAN+rVV10 single point on a slab in our DFT code, with a search for lower electronic states (168 atoms): 782 s on 16 vCPUs (Intel Xeon).", "optB88-vdW single point on a slab in our DFT code, with a search for lower electronic states (168 atoms): 261 s on 16 vCPUs (Intel Xeon).", "RPBE single point on a slab in our DFT code, with a search for lower electronic states (168 atoms): 243 s on 16 vCPUs (Intel Xeon).", "r²SCAN+rVV10 single point on a slab in our DFT code, with a search for lower electronic states (211 atoms): 1,290 s on 32 vCPUs (AMD EPYC).", "optB88-vdW single point on a slab in our DFT code, with a search for lower electronic states (211 atoms): 862 s on 32 vCPUs (Intel Xeon).", "RPBE single point on a slab in our DFT code, with a search for lower electronic states (211 atoms): 748 s on 32 vCPUs (Intel Xeon).", "rev-vdW-DF2 force constants of an adsorbate by finite differences in our DFT code, 8 runs (211 atoms): 2,197 to 6,198 s each on 16 vCPUs (AMD EPYC, AMD EPYC 9755)."]}